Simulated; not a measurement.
{"material": "I4/m Nb₅Se₄(110) on P4/mmm TiAl(001)", "family": "joints between two conductors", "design": {"substrate": "TiAl", "film": "Nb5Se4", "fit": 1}, "method": "One abrupt interface between two stoichiometric slabs in vacuum, at 0 K, with the film strained to the substrate. Indices are on the axes of each space group's standard setting. Each crystal was relaxed beforehand in r²SCAN+rVV10 in VASP. The learned potential PET-MAD ranked its faces and endings, and with D3 chose the arrangement, and but for magnetic metals and some other magnets set the film's thinning and inner displacements and each slab's far face, which DFT holds as they are. r²SCAN+rVV10 in our DFT code (PAW, 480 eV, dipole correction) relaxed up to 6 Å on each side of the interface, and the same atoms of each slab alone, for up to three pairs of endings. The values are those of the pair with the highest work of separation less the cost of its two cuts, which is the potential's less what the bare slabs gain in DFT.", "check_against_measurements": {"summary": "The works were compared with published values for 30 pairs. The 6 pairs of solid elements, whose values rest on estimated surface energies, were 0.27 J/m² off (root mean square), but the 24 of a metal on a carbide, nitride or boride, mostly measured as liquid drops and then raised by 28% (the median by which the solid metals' calculated surface energies exceed their liquids' measured surface tensions), were 1.3 J/m² too high on average, and their differences hardly beat predicting none (1.15 against 1.26 J/m²). The work functions of 41 faces, nearly all of elements, were 0.31 eV off, and 0.11 eV too low on average. Works between other compounds, and the distance, are unchecked. About a fifth of the library was added after this comparison: most of its magnets, ordered alloys and semimetals, every crystal of over 24 atoms, and those with Pr, Nd or a noble gas.", "properties": {"work of separation": {"bar": "missed, with an error in a change of 1.18 J/m², against a bar of 0.45 and 1.44 for predicting no change", "least_change_taken_as_resolved": "1.45 J/m²"}, "contact potential": {"bar": "missed, with an error in a change of 0.41 eV, against a bar of 0.30 and 0.82 for predicting no change", "least_change_taken_as_resolved": "0.45 eV"}}}, "warnings": ["Nothing tests how far the two crystals would react in time, or whether this interface could be grown. Other faces, endings or oxygen contents can give very different values."], "substrate": {"formula": "TiAl", "space_group": "P4/mmm", "lattice_lengths_A": [2.806, 2.806, 4.061], "face": "(001)", "cells_in_the_ending": 1, "outer_planes_before_relaxing": "Ti, Al at 2.0 Å", "on_the_relaxed_bare_face": "each element's outermost atom lies at a depth of 0.0 Å for Ti and 1.9 Å for Al", "bare_work_function_eV": 4.7}, "film": {"formula": "Nb5Se4", "space_group": "I4/m", "lattice_lengths_A": [9.904, 9.904, 3.444], "face": "(110)", "cells_in_the_ending": 1, "outer_planes_before_relaxing": "NbSe, Se at 0.8 Å, Nb at 1.9 Å, Nb at 2.4 Å", "on_the_relaxed_bare_face": "each element's outermost atom lies at a depth of 0.0 Å for Se and 0.5 Å for Nb", "note": "The lattice lengths are the unstrained crystal's, and the bare levels the strained film's.", "bare_work_function_eV": 3.74}, "fit": "3 cells of Nb₅Se₄(110) on 9 of TiAl(001), with [1-1-3] along [100], in 70.9 Å² and 108 atoms; the film is strained by +2.0% and −4.0% in the plane and +0.9% along its normal", "values": {"work_of_separation_J_per_m2": 2.83, "shortest_distance_across_A": 2.51, "contact_potential_eV": -0.96}, "standard_errors": {}, "definitions": {"work_of_separation_J_per_m2": "The energy to part the interface into two relaxed slabs, with the film still strained.", "shortest_distance_across_A": "The shortest distance between an atom of the substrate and one of the film.", "contact_potential_eV": "The film's work function less the substrate's, on the bare faces that join."}, "search": ["the learned potential PET-MAD, with D3's dispersion, relaxed 32 placings of 2 pairs of endings, and has a work of separation of 3.15 J/m² for this one", "TiAl ends, before relaxing and in one cell of its face, in Ti, Al at 2.0 Å", "Nb₅Se₄ ends, before relaxing and in one cell of its face, in NbSe, Se at 0.8 Å, Nb at 1.9 Å, Nb at 2.4 Å"], "other_endings": ["in the same DFT with TiAl ending in Al, Ti at 2.0 Å, which ranks 1.14 J/m² behind: contact potential −0.42 eV and work of separation 1.66 J/m², with a bare work function of 4.16 eV for TiAl and Se–Al nearest across (its joined cell's furthest atom, of Nb, moved 0.20 Å)"], "bonding": "shortest distance across 2.51 Å (Se–Ti, the film's atom first); contacts within 1.17 times their covalent radii and 0.7 Å of both atoms' shortest: Se–Ti 25.4 per nm² at 2.51–3.16 Å, Nb–Ti 14.1 per nm² at 2.72–3.25 Å", "structure": {"cell_A": [[-8.419, 0.0, 0.0], [-2.806, -8.419, 0.0], [0.0, 0.0, 38.4]], "symbols": "Al Ti Al Ti Al Ti Al Ti Al Ti Al Ti Al Ti Al Ti Al Ti Al Ti Al Ti Al Ti Al Ti Al Ti Al Ti Al Ti Al Ti Al Ti Al Ti Al Ti Al Ti Al Ti Al Ti Al Ti Al Ti Al Ti Al Ti Se Nb Se Nb Nb Nb Se Nb Se Se Nb Se Nb Nb Nb Se Nb Se Se Nb Se Nb Nb Nb Se Nb Se Se Nb Se Nb Nb Nb Se Nb Se Se Nb Se Nb Nb Nb Se Nb Se Se Nb Se Nb Nb Nb Se Nb Se", "substrate_atoms": 54, "positions_from_the_learned_potential_A": [[-7.02, -4.21, 7.33], [-8.42, -5.61, 9.24], [-7.02, -4.21, 11.28], [-8.43, -5.6, 13.3], [-7.04, -4.21, 15.3], [-8.44, -5.63, 17.29], [-7.02, -1.4, 7.33], [-8.42, -2.81, 9.24], [-7.02, -1.4, 11.28], [-8.42, -2.81, 13.27], [-7.03, -1.42, 15.31], [-8.28, -2.85, 17.49], [-4.21, -4.21, 7.33], [-5.61, -5.61, 9.24], [-4.21, -4.21, 11.28], [-5.62, -5.62, 13.3], [-4.17, -4.22, 15.27], [-5.65, -5.62, 17.23], [-4.21, -1.4, 7.33], [-5.61, -2.81, 9.24], [-4.21, -1.4, 11.28], [-5.61, -2.8, 13.31], [-4.17, -1.38, 15.3], [-5.52, -2.84, 17.13], [-7.02, -7.01, 7.33], [-8.42, -8.42, 9.24], [-7.02, -7.02, 11.28], [-8.42, -8.42, 13.29], [-7.03, -7.02, 15.3], [-8.45, -8.35, 17.26], [-1.41, -4.21, 7.33], [-2.81, -5.61, 9.24], [-1.4, -4.21, 11.28], [-2.81, -5.61, 13.28], [-9.79, -4.18, 15.33], [-2.86, -5.62, 17.26], [-1.41, -1.4, 7.33], [-2.81, -2.81, 9.24], [-1.4, -1.4, 11.28], [-2.78, -2.81, 13.29], [-1.4, -1.44, 15.37], [-2.78, -2.79, 17.37], [-4.21, -7.01, 7.33], [-5.61, -8.42, 9.24], [-4.21, -7.02, 11.28], [-2.81, -0.01, 13.29], [-4.25, -7.04, 15.29], [-2.89, -0.0, 17.34], [-9.82, -7.01, 7.33], [-2.81, -8.42, 9.24], [-9.82, -7.02, 11.28], [-0.01, -0.01, 13.31], [-9.84, -6.99, 15.28], [-2.82, -8.41, 17.21], [-4.88, -0.87, 31.07], [-3.71, -6.22, 30.63], [-6.26, -5.94, 30.38], [-7.97, -7.38, 29.1], [-4.19, -4.49, 28.62], [-5.14, -7.24, 28.25], [-4.13, -0.34, 27.04], [-6.66, -0.04, 26.4], [-5.55, -5.46, 26.26], [-8.55, -7.79, 24.04], [-4.63, -4.79, 23.92], [-5.3, -7.28, 23.32], [-4.28, -0.38, 22.09], [-5.22, -3.13, 21.68], [-6.13, -5.91, 21.2], [-7.84, -7.36, 19.82], [-5.72, -1.47, 19.48], [-4.52, -6.89, 19.19], [-9.56, -6.48, 31.07], [-5.58, -3.41, 30.63], [-8.14, -3.13, 30.38], [-9.84, -4.58, 29.1], [-6.06, -1.68, 28.62], [-7.01, -4.44, 28.25], [-8.81, -5.95, 27.04], [-2.92, -5.66, 26.4], [-7.42, -2.65, 26.26], [-2.0, -4.99, 24.04], [-6.5, -1.98, 23.92], [-7.14, -4.48, 23.23], [-8.97, -6.02, 22.07], [-7.05, -0.33, 21.71], [-8.04, -3.12, 21.15], [-9.71, -4.36, 19.28], [-10.34, -6.98, 19.54], [-6.51, -4.07, 19.23], [-3.01, -3.68, 31.07], [-7.45, -0.6, 30.63], [-1.59, -0.32, 30.38], [-3.29, -1.77, 29.1], [-10.74, -7.3, 28.62], [-8.88, -1.63, 28.25], [-2.26, -3.14, 27.04], [-4.79, -2.85, 26.4], [-3.67, -8.26, 26.26], [-3.88, -2.18, 24.04], [-2.76, -7.6, 23.92], [-0.59, -1.7, 23.26], [-2.42, -3.22, 22.1], [-3.36, -5.95, 21.75], [-1.47, -0.23, 21.27], [-3.2, -1.77, 19.96], [-3.89, -4.29, 19.52], [-8.37, -1.15, 19.44]], "relaxed_positions_A": [[-7.02, -4.21, 7.33], [-8.42, -5.61, 9.24], [-7.02, -4.21, 11.28], [-8.43, -5.6, 13.29], [-7.04, -4.21, 15.3], [-8.45, -5.62, 17.28], [-7.02, -1.4, 7.33], [-8.42, -2.81, 9.24], [-7.02, -1.4, 11.28], [-8.42, -2.8, 13.25], [-7.03, -1.42, 15.3], [-8.29, -2.85, 17.48], [-4.21, -4.21, 7.33], [-5.61, -5.61, 9.24], [-4.21, -4.21, 11.28], [-5.62, -5.62, 13.29], [-4.17, -4.22, 15.29], [-5.67, -5.62, 17.25], [-4.21, -1.4, 7.33], [-5.61, -2.81, 9.24], [-4.21, -1.4, 11.28], [-5.61, -2.8, 13.31], [-4.17, -1.38, 15.3], [-5.52, -2.82, 17.14], [-7.02, -7.01, 7.33], [-8.42, -8.42, 9.24], [-7.02, -7.02, 11.28], [-8.42, -8.41, 13.28], [-7.02, -7.02, 15.31], [-8.46, -8.35, 17.26], [-1.41, -4.21, 7.33], [-2.81, -5.61, 9.24], [-1.4, -4.21, 11.28], [-2.81, -5.61, 13.27], [-9.8, -4.18, 15.33], [-2.85, -5.61, 17.26], [-1.41, -1.4, 7.33], [-2.81, -2.81, 9.24], [-1.4, -1.4, 11.28], [-2.78, -2.8, 13.29], [-1.4, -1.43, 15.37], [-2.77, -2.78, 17.37], [-4.21, -7.01, 7.33], [-5.61, -8.42, 9.24], [-4.21, -7.02, 11.28], [-2.81, -0.01, 13.28], [-4.25, -7.04, 15.31], [-2.91, -0.01, 17.38], [-9.82, -7.01, 7.33], [-2.81, -8.42, 9.24], [-9.82, -7.02, 11.28], [-0.01, -0.01, 13.31], [-9.85, -6.99, 15.29], [-2.81, -8.43, 17.24], [-4.89, -0.89, 31.13], [-3.72, -6.24, 30.7], [-6.27, -5.96, 30.45], [-7.98, -7.4, 29.17], [-4.2, -4.51, 28.68], [-5.15, -7.26, 28.32], [-4.14, -0.36, 27.11], [-6.67, -0.06, 26.46], [-5.55, -5.48, 26.33], [-8.56, -7.81, 24.1], [-4.64, -4.81, 23.98], [-5.31, -7.32, 23.33], [-4.31, -0.42, 22.13], [-5.22, -3.16, 21.73], [-6.1, -5.91, 21.25], [-7.79, -7.34, 19.81], [-5.71, -1.48, 19.5], [-4.48, -6.9, 19.18], [-9.57, -6.5, 31.13], [-5.59, -3.43, 30.7], [-8.14, -3.15, 30.45], [-9.85, -4.6, 29.17], [-6.07, -1.7, 28.68], [-7.02, -4.46, 28.32], [-8.82, -5.97, 27.11], [-2.93, -5.68, 26.46], [-7.42, -2.67, 26.33], [-2.01, -5.01, 24.1], [-6.51, -2.0, 23.98], [-7.15, -4.52, 23.26], [-8.99, -6.04, 22.11], [-7.06, -0.34, 21.77], [-8.02, -3.13, 21.2], [-9.71, -4.34, 19.26], [-10.31, -6.99, 19.56], [-6.5, -4.08, 19.23], [-3.02, -3.7, 31.13], [-7.46, -0.62, 30.7], [-1.6, -0.34, 30.45], [-3.3, -1.79, 29.17], [-10.75, -7.32, 28.68], [-8.89, -1.65, 28.32], [-2.27, -3.16, 27.11], [-4.8, -2.87, 26.46], [-3.68, -8.28, 26.33], [-3.88, -2.2, 24.1], [-2.77, -7.62, 23.98], [-0.6, -1.73, 23.28], [-2.44, -3.26, 22.12], [-3.35, -5.96, 21.78], [-1.46, -0.24, 21.31], [-3.18, -1.75, 19.98], [-3.91, -4.29, 19.53], [-8.33, -1.15, 19.48]], "largest_force_eV_per_A": 0.046}, "run_times": ["structure search with the learned potential PET-MAD and D3 (108 atoms): 144 s on 16 vCPUs (Intel Xeon).", "r²SCAN+rVV10 relaxation of a slab in our DFT code, 5 runs (54 to 108 atoms): 49 to 395 s each on 16 vCPUs (Intel Xeon).", "r²SCAN+rVV10 single point of a slab in our DFT code, 5 runs (54 to 108 atoms): 18 to 436 s each on 16 vCPUs (Intel Xeon)."]}